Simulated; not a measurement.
{"formula": "RbTl2WF6", "space_group": "C2/m", "property": "orbital make-up of the electronic states", "method": {"name": "r²SCAN+U (U = 3 eV on W), with Löwdin's projections of the states", "program": "our DFT code", "known_error": "In our tests on eleven compounds of Cr to Ni, VASP's U, which acts on other orbitals than our DFT code's, gave the d states 1 to 9 points more of the valence edge, in one made the lowest empty state another band's, and moved the d states' centre up by up to 0.4 eV and the anion's p down by up to 0.6 in the five where those were compared, while another choice of orbitals often changes a share by 10 to 60% of itself."}, "notes": ["Our DFT code projects the states on free atoms' orbitals, made orthogonal by Löwdin's method, and our own script averages over energy, so counts and shares are approximate.", "A shell's centre is the mean energy of the middle 80% of its filled states, over all its element's atoms, and its marks are the means around their 10% and 90% points. Its count includes its share of the bonds, so a formally empty shell has one too.", "What a shell has below the lowest energy that is counted, as in the 2s bands of N, O and F, is left out, so its count can be short.", "Energies are from the valence-band top, and states are counted down to −12 eV, or −17 for Rb 4p and Tl 6s. A shell may have gaps between its marks, so its centre is a mean and needn't be a level. Weight in a distant band can pull a mark far out, and the centre too.", "The U lowers the filled states of the shell that it acts on and raises the empty ones, so these figures depend on its size.", "The shares of the highest filled and the lowest empty state are means over any states that are degenerate with them. Those within 0.3 eV can differ, since a flatter band nearby can outweigh that state.", "The rest of the states lies in shells that aren't named, such as most elements' outer s, or in no orbital, as between the atoms. Most metals' empty p shells aren't projected on, so their neighbours' counts and shares take in part of that weight.", "These states are calculated without spin–orbit coupling, which would split Rb 4p, Tl 6p and W 5d.", "The remaining notes are on the crystal's structure and ground state.", "The gap in r²SCAN+U may be too narrow, but a U on Mo or W can also open a gap in a crystal that is really a metal.", "The magnetic orders were compared without spin–orbit coupling, which is strong on W, and can change which is lowest.", "r²SCAN+U can choose the wrong magnetic order, or give one to a crystal that really has none."], "caution": "The crystal's structure or ground state is in some doubt; see the notes after the results.", "values": {"filled_shells": {"Rb 4p": {"electrons_per_atom": 6.0, "centre_eV": -10.48, "lower_mark_eV": -10.6, "upper_mark_eV": -9.9}, "Tl 6s": {"electrons_per_atom": 1.9, "centre_eV": -4.46, "lower_mark_eV": -6.8, "upper_mark_eV": -2.9}, "Tl 6p": {"electrons_per_atom": 0.4, "centre_eV": -5.13, "lower_mark_eV": -7.5, "upper_mark_eV": -2.8}, "W 5d": {"electrons_per_atom": 3.8, "centre_eV": -2.51, "lower_mark_eV": -6.5, "upper_mark_eV": -0.1}, "F 2p": {"electrons_per_atom": 5.6, "centre_eV": -5.03, "lower_mark_eV": -6.4, "upper_mark_eV": -3.8}}, "shares_within_0.3_eV_of_the_valence_band_top_percent": {"W 5d": 71, "F 2p": 26, "Tl 6p": 1, "the rest": 1}, "shares_within_0.3_eV_of_the_conduction_band_bottom_percent": {"Tl 6p": 79, "F 2p": 3, "W 5d": 2, "Tl 6s": 1, "the rest": 16}, "shares_of_the_highest_filled_state_percent": {"W 5d": 69, "F 2p": 28, "Tl 6s": 1, "the rest": 1}, "shares_of_the_lowest_empty_state_percent": {"Tl 6p": 78, "W 5d": 2, "F 2p": 2, "the rest": 17}, "other_spins_edge_below_the_valence_band_top_eV": 2.76, "other_spins_edge_above_the_conduction_band_bottom_eV": 0.07, "top_and_bottom_have_opposite_spins": false}, "structure": {"cell": {"a": 10.871, "b": 6.162, "c": 6.82, "beta": 121.43}, "sites": [["Rb", "2a", 0, 0, 0], ["Tl", "4i", 0.2371, 0, 0.7165], ["W", "2d", 0, 0.5, 0.5], ["F", "4i", 0.2962, 0, 0.2058], ["F", "8j", 0.0766, 0.27, 0.3651]], "relaxed_in": "r²SCAN+U (U = 3 eV on W)", "starting_structure": "a calculated one from the Alexandria database"}, "ground_state": {"method": "r²SCAN+U", "program": "our DFT code", "energy_above_hull_meV_per_atom": 40, "magnetic_order": "ferromagnetic", "kind_of_order_is_decided_in_this_method": false}, "notes_on_the_results": {"notes": ["The highest energy at which Rb 4p holds most of the states is −10.40 eV, and the next band begins 2.90 eV above that.", "The remaining notes are on the crystal's structure and ground state.", "The lowest calculated mixture of competing phases rests on the fitted energy of W, with which that metal's compounds are usually off by 0.1 eV for each of its atoms, and seldom by over 0.3. Alloys and other metal-rich compounds of W are left out in r²SCAN+U, and one of them might lower the mixture.", "The magnetic order is undecided, since the lowest states are too close to rank with confidence.", "The gap depends on the order: in r²SCAN+U and on the same k-points, another state, with opposed spins and no net moment, has a gap that is 0.07 eV wider."]}, "run_times": {"this_property": ["Our DFT code, r²SCAN+U single point with density of states (10 atoms, 180 k-points, 1,440-point k-mesh for the density of states, spin-polarised): 60 s on 16 vCPUs (Intel Xeon)."]}}